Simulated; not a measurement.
{"property": "binding energies and charge levels of a defect pair", "host": "bixbyite Sc₂O₃", "formula": "Sc2O3", "space_group": "Ia-3", "defect": "Si on a site of Sc next to Zr on a site of Sc", "symbol": "Si_Sc–Zr_Sc", "method": "The defects' values and the gaps are calculated by DFT, and not measured. The main ones are the hybrid HSE06's, with PBE0's and r²SCAN's beside them where those were obtained. The program is the DFT code, a plane-wave PAW code, at 420 eV, with one mean-value k-point in each supercell. In every functional the cell is held at r²SCAN's lattice, and the host's sites and the distances between them are r²SCAN's. At each charge r²SCAN relaxed many starts in the small cell (sites, bonds made or broken, spins and random moves), and the best of those in the main cell. HSE06 then relaxed the best few at the charges that might be stable, with further starts where a carrier might settle on one atom. PBE0, whose gap is wider, relaxed HSE06's lowest states again. Charged cells have Kumagai and Oba's correction (Phys. Rev. B 89, 195205), by our own code, with the static permittivity. Band edges are the perfect crystal's in the same functional, a hybrid's from a coarse mesh plus r²SCAN's change to a fine one, and they aren't shifted to the measured gap. As a check of the size, r²SCAN's lowest structures were relaxed again in the large cell. There is no spin–orbit coupling, dispersion term or vibrational energy. Each run's spin is collinear and fixed. Open shells with no net spin were tried only on dangling bonds in a covalent crystal, or where some moments had turned over by themselves. Holes on separate anions were mostly tried only with parallel spins, so their net spin is undecided.", "known_error": "Against 60 measured levels of pairs, most of them in Si and none a deep one in an oxide, this method's HSE06 missed by 0.09 eV on average and by at most 0.42, so close levels or spins may be in the wrong order, and 14 of the 60 came out metastable or at or beyond a band's edge. Against 18 measured binding energies HSE06 missed by 0.21 eV on average and by at most 0.74, nearly always binding too strongly. Other functionals' values weren't checked against measurements. Levels in wide-gap oxides and nitrides are probably less sure, since they move with the share of exact exchange. The large cell moved about 95% of r²SCAN's levels and bindings by 0.09 eV or less, though it tends to move a layered host's further. Searching 61 defects again, with three times the random moves, found a lower state in HSE06 for 5 of them, by 0.2 to 0.5 eV, and at 7 of 183 stable charges.", "definitions": "The two parts are nearest neighbours of their kinds of site, and an interstitial lies beside its partner or on an atom beside it. A binding energy is the separate parts' energy less the pair's, so it's positive where they attract. At a fixed charge the parts share it in the cheapest way that their counted states allow, which may leave a hole (h⁺) or an electron (e⁻) to the crystal. At a given Fermi level each has its own stable charge, and electrons come and go at that level. A neutral defect is the lowest of its neutral state and its charged ones with their carriers given to the crystal, at the band's edge or self-trapped. Each charge has the lowest sites, shape and spin that were found for it, so a level may join states on unlike sites. Levels are thermodynamic. Stable charges, structures and unlabelled values are HSE06's. A level at or just beyond an edge is of a localised state, and may lie inside the real gap, above all where HSE06's is too narrow. Another functional's values are for the same charges, from its own valence band, and may lie outside its own gap. They're left out where no such state was obtained in it, or its lowest isn't counted. A state isn't counted if a carrier has over 30% of its weight spread on the far half of the atoms, so shallow, hydrogen-like levels are missing, and such a donor or acceptor shows as charged across the gap. Nor is one in which the host breaks down at an extreme charge, by joining its anions with more holes than the parts bring or by further atoms leaving their sites, though most that have a milder charge's shape do count, as do most pairs with v_O at +2. Such states weren't searched in full. A state's energy is its cell's less the perfect cell's, with its electrons exchanged at the valence band's top and no reservoir for its atoms. Its nearest atoms are in Å from its middle. An atom's moment is the spin in its share of the cell, which can be a neighbour's dangling bond's. A small v is a vacancy.", "band_gap_eV": {"HSE06": 5.7, "PBE0": 6.45, "r2SCAN": 4.44}, "binding_energies": {"at_fixed_charge": [{"reaction": "Si_Sc(+1) + Zr_Sc(+1) → Si_Sc–Zr_Sc(+2)", "binding_eV": {"HSE06": -0.2, "PBE0": -0.2, "r2SCAN": -0.19, "r2SCAN_in_the_large_cell": -0.2}}, {"reaction": "Si_Sc(+1) + Zr_Sc(0) → Si_Sc–Zr_Sc(+1)", "binding_eV": {"HSE06": 0.28, "PBE0": 0.28, "r2SCAN": 0.28, "r2SCAN_in_the_large_cell": 0.25}}, {"reaction": "Si_Sc(-1) + Zr_Sc(+1) → Si_Sc–Zr_Sc(0)", "binding_eV": {"HSE06": 0.44, "PBE0": 0.44, "r2SCAN": 0.42, "r2SCAN_in_the_large_cell": 0.43}}, {"reaction": "Si_Sc(-1) + Zr_Sc(0) → Si_Sc–Zr_Sc(-1)", "binding_eV": {"HSE06": 0.34, "PBE0": 0.34, "r2SCAN": 0.29, "r2SCAN_in_the_large_cell": 0.26}}, {"reaction": "Si_Sc(-1) + Zr_Sc(-1) → Si_Sc–Zr_Sc(-2)", "binding_eV": {"HSE06": 0.1, "PBE0": 0.1, "r2SCAN": 0.07, "r2SCAN_in_the_large_cell": 0.02}}], "by_fermi_level_in_HSE06": [{"fermi_level": "the host's own trapped hole's", "reaction": "Si_Sc(+1) + Zr_Sc(+1) → Si_Sc–Zr_Sc(+2)", "binding_eV": {"HSE06": -0.2}}, {"fermi_level": "mid-gap", "reaction": "Si_Sc(+1) + Zr_Sc(+1) → Si_Sc–Zr_Sc(+2)", "binding_eV": {"HSE06": -0.2}}, {"fermi_level": "the conduction band's bottom", "reaction": "Si_Sc(-1) + Zr_Sc(-1) → Si_Sc–Zr_Sc(-2)", "binding_eV": {"HSE06": 0.1}}], "between_neutral_defects_in_HSE06": {"binding_eV": {"HSE06": 0.87}, "with_their_carriers_in_the_crystal": []}}, "stable_charges_in_HSE06": [2, 1, 0, -1, -2], "charge_transition_levels": [{"transition": "(+2/+1)", "above_valence_band_eV": {"HSE06": 4.75, "PBE0": 5.14, "r2SCAN": 3.91, "r2SCAN_in_the_large_cell": 3.92}, "below_conduction_band_in_HSE06_eV": 0.94}, {"transition": "(+1/0)", "above_valence_band_eV": {"HSE06": 4.77, "PBE0": 5.14, "r2SCAN": 4.09, "r2SCAN_in_the_large_cell": 4.07}, "below_conduction_band_in_HSE06_eV": 0.93}, {"transition": "(0/-1)", "above_valence_band_eV": {"HSE06": 5.34, "PBE0": 5.73, "r2SCAN": 4.52, "r2SCAN_in_the_large_cell": 4.54}, "below_conduction_band_in_HSE06_eV": 0.35}, {"transition": "(-1/-2)", "above_valence_band_eV": {"HSE06": 5.42, "PBE0": 5.81, "r2SCAN": 4.6, "r2SCAN_in_the_large_cell": 4.61}, "below_conduction_band_in_HSE06_eV": 0.28}], "parts_alone": {"Si_Sc": {"stable_charges_in_HSE06": [1, -1], "charge_transition_levels": [{"transition": "(+1/-1)", "above_valence_band_eV": {"HSE06": 5.08, "PBE0": 5.47, "r2SCAN": 4.31, "r2SCAN_in_the_large_cell": 4.31}, "below_conduction_band_in_HSE06_eV": 0.61}], "levels_of_metastable_charges_between": [{"transition": "(+1/0)", "above_valence_band_eV": {"HSE06": 5.36, "PBE0": 5.74, "r2SCAN": 4.43, "r2SCAN_in_the_large_cell": 4.43}, "below_conduction_band_in_HSE06_eV": 0.34}, {"transition": "(0/-1)", "above_valence_band_eV": {"HSE06": 4.81, "PBE0": 5.19, "r2SCAN": 4.19, "r2SCAN_in_the_large_cell": 4.18}, "below_conduction_band_in_HSE06_eV": 0.89}]}, "Zr_Sc": {"stable_charges_in_HSE06": [1, -1], "charge_transition_levels": [{"transition": "(+1/-1)", "above_valence_band_eV": {"HSE06": 5.21, "PBE0": 5.6, "r2SCAN": 4.38, "r2SCAN_in_the_large_cell": 4.37}, "below_conduction_band_in_HSE06_eV": 0.48}], "levels_of_metastable_charges_between": [{"transition": "(+1/0)", "above_valence_band_eV": {"HSE06": 5.24, "PBE0": 5.62, "r2SCAN": 4.38, "r2SCAN_in_the_large_cell": 4.37}, "below_conduction_band_in_HSE06_eV": 0.46}, {"transition": "(0/-1)", "above_valence_band_eV": {"HSE06": 5.19, "PBE0": 5.57, "r2SCAN": 4.38, "r2SCAN_in_the_large_cell": 4.37}, "below_conduction_band_in_HSE06_eV": 0.51}]}}, "states": [{"method": "HSE06", "charge": 2, "stable_for_fermi_levels_eV": [0.0, 4.75], "net_spin_μB": 0, "structure": "One Si lies on a 6-fold site of Sc, with 6 O at 1.83 to 1.89 Å. One Zr lies on a 6-fold site of Sc, with 6 O at 2.05 to 2.13 Å. Those two atoms are 3.73 Å apart.", "energy_eV": {"HSE06": -553.269}, "of_which_Kumagai_Oba_correction_eV": 0.354, "nearest_atoms": ["Si -1.23 -1.41 -0.01", "Zr 1.23 1.41 0.01", "O -2.42 -2.59 0.71", "O -0.48 -2.58 -1.21", "O -0.02 -2.12 1.19", "O -2.39 -0.65 -1.22", "O -1.94 -0.18 1.18", "O 0.01 -0.17 -0.73", "O 2.32 -0.09 0.89", "O -0.26 2.13 1.26", "O 2.72 2.10 -1.28", "O 2.39 2.56 1.36", "O 0.08 2.50 -1.41"], "next_state_found": {"method": "HSE06", "higher_by_eV": {"HSE06": 0.04}, "net_spin_μB": 0, "structure": "One Si lies 0.31 Å from a 6-fold site of Sc, with 4 O at 1.67 to 1.70 Å. One Zr lies on a 6-fold site of Sc, with 6 O at 2.00 to 2.26 Å. Those two atoms are 3.43 Å apart."}}, {"method": "HSE06", "charge": 1, "stable_for_fermi_levels_eV": [4.75, 4.77], "net_spin_μB": 1, "structure": "One Si lies on a 6-fold site of Sc, with 6 O at 1.81 to 1.87 Å. One Zr lies on a 6-fold site of Sc, with 6 O at 2.06 to 2.18 Å. Those two atoms are 3.75 Å apart. Its largest moments, in μB, are 0.29 on Zr.", "energy_eV": {"HSE06": -548.516}, "of_which_Kumagai_Oba_correction_eV": 0.084, "nearest_atoms": ["Si -1.27 -1.38 0.04", "Zr 1.27 1.38 -0.04", "O -0.10 -0.18 -0.64", "O -2.45 -2.56 0.76", "O -0.51 -2.56 -1.15", "O -2.00 -0.16 1.24", "O -2.46 -0.63 -1.18", "O -0.05 -2.11 1.26", "O 2.30 -0.08 0.99", "O 2.78 2.25 -1.25", "O 0.07 2.53 -1.38", "O 2.38 2.58 1.39", "O -0.29 2.14 1.29"], "next_state_found": {"method": "HSE06", "higher_by_eV": {"HSE06": 0.04}, "net_spin_μB": 1, "structure": "One Si lies on a 6-fold site of Sc, with 6 O at 1.81 to 1.88 Å. One Zr lies on a 6-fold site of Sc, with 6 O at 2.05 to 2.20 Å. Those two atoms are 3.19 Å apart. Its largest moments, in μB, are 0.34 on Zr."}}, {"method": "HSE06", "charge": 0, "stable_for_fermi_levels_eV": [4.77, 5.34], "net_spin_μB": 0, "structure": "One Si lies between the sites, with 3 O at 1.67 to 1.69 Å and 2 Sc at 2.75 Å. One Zr lies on a 6-fold site of Sc, with 6 O at 1.98 to 2.18 Å. A 6-fold site of Sc is empty, 1.26 Å from the Si and 3.19 Å from the Zr. Those two atoms are 4.28 Å apart.", "energy_eV": {"HSE06": -543.748}, "of_which_Kumagai_Oba_correction_eV": 0, "nearest_atoms": ["Si -1.20 -1.29 0.45", "Zr 1.81 1.68 -0.23", "O -1.63 -1.78 -1.09", "O 0.43 -1.71 0.58", "O -1.88 0.21 0.86", "O 1.13 0.48 -1.65", "O 0.75 0.94 1.32", "O 0.46 3.02 -1.14", "O 3.27 0.43 0.70", "O 3.16 2.67 -1.61", "O 2.81 3.13 1.06", "O -1.90 0.90 -1.83", "Sc -0.37 -3.19 2.25", "Sc -3.08 -3.21 -0.10", "Sc -2.98 -0.91 2.57"], "next_state_found": {"method": "HSE06", "higher_by_eV": {"HSE06": 0.13}, "net_spin_μB": 0, "structure": "One Si lies between the sites, with 3 O at 1.68 Å and 3 Sc at 2.72 to 2.73 Å. One Zr lies on a 6-fold site of Sc, with 6 O at 1.98 to 2.18 Å. A 6-fold site of Sc is empty, 1.29 Å from the Si and 3.76 Å from the Zr. Those two atoms are 4.87 Å apart."}}, {"method": "HSE06", "charge": -1, "stable_for_fermi_levels_eV": [5.34, 5.42], "net_spin_μB": 1, "structure": "One Si lies 0.97 Å from a 6-fold site of Sc, with 2 O at 1.69 to 1.72 Å. One Zr lies on a 6-fold site of Sc, with 6 O at 1.99 to 2.26 Å. Those two atoms are 3.03 Å apart. Its largest moments, in μB, are 0.49 on Si.", "energy_eV": {"HSE06": -538.406}, "of_which_Kumagai_Oba_correction_eV": 0.084, "nearest_atoms": ["Si 0.17 -1.12 -1.01", "Zr -0.17 1.12 1.01", "O 0.97 -0.78 -2.46", "O 0.95 -2.51 -0.37", "O -1.70 -0.08 0.62", "O 0.84 -0.31 2.12", "O 1.35 2.03 -0.17", "O -1.35 2.36 -0.30", "O 0.93 2.34 2.47", "O -1.74 1.95 2.41", "O -1.83 -0.06 -2.60", "Sc 2.22 0.85 -1.66"], "next_state_found": {"method": "HSE06", "higher_by_eV": {"HSE06": 0.11}, "net_spin_μB": 1, "structure": "One Si lies 0.99 Å from a 6-fold site of Sc, with 2 O at 1.70 to 1.71 Å. One Zr lies on a 6-fold site of Sc, with 6 O at 2.02 to 2.18 Å. Those two atoms are 3.45 Å apart. Its largest moments, in μB, are 0.48 on Si."}}, {"method": "HSE06", "charge": -2, "stable_for_fermi_levels_eV": [5.42, 5.7], "net_spin_μB": 0, "structure": "One Si lies 0.83 Å from a 6-fold site of Sc, with 2 O at 1.75 to 1.78 Å. One Zr lies on a 6-fold site of Sc, with 6 O at 1.97 to 2.34 Å. Those two atoms are 3.06 Å apart.", "energy_eV": {"HSE06": -532.99}, "of_which_Kumagai_Oba_correction_eV": 0.367, "nearest_atoms": ["Si 0.09 -1.13 -1.02", "Zr -0.09 1.13 1.02", "O 1.00 -0.74 -2.46", "O 0.98 -2.52 -0.34", "O -1.66 -0.03 0.76", "O 0.89 -0.28 2.19", "O 1.42 2.07 -0.16", "O -1.29 2.37 -0.29", "O 0.99 2.36 2.49", "O -1.71 2.00 2.46", "O -1.87 0.04 -2.73", "Sc 2.22 0.81 -1.62"], "next_state_found": {"method": "HSE06", "higher_by_eV": {"HSE06": 0.04}, "net_spin_μB": 0, "structure": "One Zr lies 0.33 Å from a 6-fold site of Sc, with 6 O at 2.03 to 2.37 Å. One Si lies 0.96 Å from a 6-fold site of Sc, with 2 O at 1.73 to 1.76 Å. Those two atoms are 3.02 Å apart."}}, {"method": "HSE06", "charge": -3, "stable_for_fermi_levels_eV": null, "net_spin_μB": 1, "structure": "One Si lies 0.94 Å from a 6-fold site of Sc, with 2 O at 1.75 to 1.80 Å. One Zr lies 0.40 Å from a 6-fold site of Sc, with 6 O at 2.03 to 2.47 Å. Those two atoms are 2.91 Å apart. Its largest moments, in μB, are 0.44 on Zr.", "energy_eV": {"HSE06": -527.227}, "of_which_Kumagai_Oba_correction_eV": 0.879}, {"method": "HSE06", "charge": -4, "stable_for_fermi_levels_eV": null, "net_spin_μB": 0, "structure": "One Si lies between the sites, with 1 O at 1.79 Å, 1 Zr at 2.67 Å and 2 Sc at 2.75 to 2.77 Å. One Zr lies 0.30 Å from a 6-fold site of Sc, with 6 O at 2.06 to 2.43 Å and 1 Si at 2.67 Å. A 6-fold site of Sc is empty, 1.09 Å from the Si and 2.98 Å from the Zr. Those two atoms are 2.67 Å apart.", "energy_eV": {"HSE06": -521.401}, "of_which_Kumagai_Oba_correction_eV": 1.515}, {"method": "HSE06", "charge": -5, "stable_for_fermi_levels_eV": null, "net_spin_μB": 1, "structure": "One Si lies between the sites, with 1 O at 1.78 Å, 1 Zr at 2.68 Å and 2 Sc at 2.76 Å. One Zr lies 0.33 Å from a 6-fold site of Sc, with 6 O at 2.05 to 2.45 Å and 1 Si at 2.68 Å. A 6-fold site of Sc is empty, 1.10 Å from the Si and 3.00 Å from the Zr. Those two atoms are 2.68 Å apart. Its largest moments, in μB, are 0.23 on Zr and 0.12 on Sc.", "energy_eV": {"HSE06": -515.388}, "of_which_Kumagai_Oba_correction_eV": 2.328}, {"method": "HSE06", "charge": -6, "stable_for_fermi_levels_eV": null, "net_spin_μB": 0, "structure": "One Si lies between the sites, with 1 O at 1.79 Å, 1 Zr at 2.69 Å and 2 Sc at 2.74 to 2.75 Å. One Zr lies 0.37 Å from a 6-fold site of Sc, with 6 O at 2.04 to 2.48 Å and 1 Si at 2.69 Å. A 6-fold site of Sc is empty, 1.12 Å from the Si and 3.04 Å from the Zr. Those two atoms are 2.69 Å apart.", "energy_eV": {"HSE06": -509.191}, "of_which_Kumagai_Oba_correction_eV": 3.36}], "search": {"charges_tried": [-6, -5, -4, -3, -2, -1, 0, 1, 2], "r2SCAN_relaxations_in_the_small_cell": 482, "r2SCAN_relaxations_in_the_main_cell": 69, "HSE06_relaxations": 37}, "host_crystal": {"lattice": "relaxed in r²SCAN", "primitive_cell_Å": ["4.9176 4.9176 4.9176", "4.9176 -4.9176 -4.9176", "-4.9176 4.9176 -4.9176"], "atoms_Å": ["Sc 0.0000 0.0000 0.0000", "Sc 0.0000 4.9176 0.0000", "Sc 0.0000 0.0000 -4.9176", "Sc 4.9176 0.0000 0.0000", "Sc -2.1054 4.9176 -2.4588", "Sc 7.0231 0.0000 -2.4588", "Sc 2.1054 0.0000 -2.4588", "Sc 2.8122 4.9176 -2.4588", "Sc 2.4588 2.8122 0.0000", "Sc 2.4588 2.1054 -4.9176", "Sc 7.3764 2.1054 0.0000", "Sc -2.4588 2.8122 -4.9176", "Sc 0.0000 2.4588 -7.0231", "Sc 4.9176 2.4588 2.1054", "Sc 4.9176 2.4588 -2.8122", "Sc 0.0000 2.4588 -2.1054", "O 0.9392 1.3915 -3.6275", "O 3.9784 3.5261 -1.2901", "O -0.9392 3.5261 -3.6275", "O 5.8568 1.3915 -1.2901", "O 0.9392 8.4438 -1.2901", "O 3.9784 -3.5261 -3.6275", "O -0.9392 6.3091 -1.2901", "O 5.8568 -1.3915 -3.6275", "O 1.2901 5.8568 -3.5261", "O 3.6275 -0.9392 -1.3915", "O 1.2901 3.9784 -1.3915", "O 3.6275 0.9392 -3.5261", "O 3.6275 5.8568 3.5261", "O 1.2901 -0.9392 -8.4438", "O 3.6275 3.9784 1.3915", "O 1.2901 0.9392 -6.3091", "O 1.3915 6.2077 0.9392", "O 3.5261 -1.2901 -5.8568", "O 3.5261 6.2077 -0.9392", "O 1.3915 -1.2901 -3.9784", "O 3.5261 3.6275 -3.9784", "O 1.3915 1.2901 -0.9392", "O 1.3915 3.6275 -5.8568", "O 3.5261 1.2901 0.9392"], "static_permittivity_in_r2SCAN_xx_yy_zz": [15.6, 15.6, 15.6], "supercells": {"small": {"atoms": 80, "nearest_image_Å": 9.8}, "main": {"atoms": 160, "nearest_image_Å": 13.9, "matrix": [[1, 2, 1], [-2, -1, -1], [-1, 0, 1]], "k_point": [-0.02, -0.23, 0.5]}, "large": {"atoms": 320, "nearest_image_Å": 17}}}, "notes_on_the_results": {"notes_with_values_in_HSE06_unless_they_name_another_method": ["In HSE06 the host traps a hole by itself, 0.19 eV from the band's edge, so a further one that a defect holds no more than 0.05 eV deeper isn't counted."]}, "run_times": ["search of many r²SCAN relaxations, four at a time, in the small cell, 13 runs (80 atoms): 790 to 1,740 s each on 16 vCPUs (AMD EPYC).", "r²SCAN relaxation, in the main cell, 70 runs: 52 to 506 s each on 8 vCPUs (AMD EPYC, Intel Xeon).", "HSE06 band edges, in the primitive cell (40 atoms): 11 s on 32 vCPUs (AMD EPYC).", "r²SCAN band edges, in the primitive cell, 2 runs (40 atoms): 11 to 17 s each on 32 vCPUs (AMD EPYC).", "HSE06 relaxation, in the main cell, 38 runs: 6 to 21 s each on one H100.", "r²SCAN relaxation, in the large cell, 8 runs: 5 to 13 s each on one H100.", "PBE0 relaxation, in the main cell, 8 runs: 6 to 10 s each on one H100.", "PBE0 band edges, in the primitive cell (40 atoms): 13 s on 32 vCPUs (AMD EPYC)."]}